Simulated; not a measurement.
{"formula": "ZrPd12Bi3", "space_group": "P4/mmm", "property": "orbital make-up of the electronic states", "method": {"name": "r²SCAN, with Löwdin's projections of the states", "program": "our DFT code", "known_error": "In our tests on 61 crystals, our DFT code and VASP agreed within 0.05 eV on a centre and 1 point on a share nine times in ten, but another choice of orbitals often changes a share by 10 to 60% of itself, and typically moves a centre by 0.1 eV, or by 0.3 for an early metal's d and 0.7 for a metal's p."}, "notes": ["Our DFT code projects the states on free atoms' orbitals, made orthogonal by Löwdin's method, and our own script averages over energy, so counts and shares are approximate.", "A shell's centre is the mean energy of the middle 80% of its filled states, over all its element's atoms, and its marks are the means around their 10% and 90% points. Its count includes its share of the bonds, so a formally empty shell has one too.", "Energies are from the Fermi level, and states are counted down to −12 eV, or −17 for Zr 4d, Bi 6s and Bi 6p. A shell may have gaps between its marks, so its centre is a mean and needn't be a level. Weight in a distant band can pull a mark far out, and the centre too.", "Densities of states are of both spins, and are converged to about 5%, except beside narrow peaks and in dips. Those at the Fermi level are averaged over about 0.1 eV, so beside a steep edge they take in its tail.", "The rest of the states lies in shells that aren't named, such as most elements' outer s, or in no orbital, as between the atoms. Most metals' empty p shells aren't projected on, so their neighbours' counts and shares take in part of that weight.", "These states are calculated without spin–orbit coupling, which would split Bi 6p."], "structure": {"cell": {"a": 4.068, "c": 16.387}, "sites": [["Zr", "1a", 0, 0, 0], ["Pd", "1c", 0.5, 0.5, 0], ["Pd", "1d", 0.5, 0.5, 0.5], ["Pd", "2h", 0.5, 0.5, 0.2454], ["Pd", "4i", 0, 0.5, 0.1175], ["Pd", "4i", 0, 0.5, 0.3728], ["Bi", "1b", 0, 0, 0.5], ["Bi", "2g", 0, 0, 0.2486]], "relaxed_in": "r²SCAN", "starting_structure": "a calculated one from the Alexandria database"}, "values": {"filled_shells": {"Zr 4d": {"electrons_per_atom": 2.7, "centre_eV": -3.42, "lower_mark_eV": -5.3, "upper_mark_eV": -1.1}, "Pd 4d": {"electrons_per_atom": 9.3, "centre_eV": -3.04, "lower_mark_eV": -4.8, "upper_mark_eV": -1.4}, "Bi 6s": {"electrons_per_atom": 1.7, "centre_eV": -11.52, "lower_mark_eV": -12.7, "upper_mark_eV": -3.1}, "Bi 6p": {"electrons_per_atom": 3.0, "centre_eV": -4.6, "lower_mark_eV": -6.3, "upper_mark_eV": -0.9}}, "states_at_the_fermi_level_per_eV_per_atom": 0.71, "mean_states_per_eV_per_atom_in_ranges_from_the_fermi_level": {"−1.5 to 0 eV": 0.6, "−0.3 to 0 eV": 0.43, "0 to 0.3 eV": 0.69, "0 to 1.5 eV": 0.5}, "shares_at_the_fermi_level_percent": {"Pd 4d": 54, "Bi 6p": 29, "Zr 4d": 5, "Bi 6s": 1, "the rest": 11}, "states_at_the_fermi_level_per_eV_per_atom_of_its_element": {"Zr 4d": 0.53, "Pd 4d": 0.51, "Bi 6s": 0.056, "Bi 6p": 1.11}}, "ground_state": {"method": "r²SCAN", "program": "our DFT code", "energy_above_hull_meV_per_atom": 25, "magnetic_order": "none"}, "notes_on_the_results": {"notes": ["Within 1.5 eV of the Fermi level the density of states, per eV and atom and averaged over about 0.1 eV, is highest (1.09) at −1.00 eV. Within 1.5 eV of the Fermi level it is lowest (0.19) at −0.40 eV."]}, "run_times": {"this_property": ["Our DFT code, r²SCAN single point with density of states (16 atoms, 243 k-points, 1,024-point k-mesh for the density of states): 22 s on 16 vCPUs (AMD EPYC)."]}}